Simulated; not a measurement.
{"formula": "Pr3MnBi5", "space_group": "P6_3/mcm", "property": "orbital make-up of the electronic states", "method": {"name": "r²SCAN+rVV10, with Löwdin's projections of the states", "program": "our DFT code", "known_error": "In our tests on 61 crystals, our DFT code and VASP agreed within 0.05 eV on a centre and 1 point on a share nine times in ten, but another choice of orbitals often changes a share by 10 to 60% of itself, and typically moves a centre by 0.1 eV, or by 0.3 for an early metal's d and 0.7 for a metal's p."}, "notes": ["Our DFT code projects the states on free atoms' orbitals, made orthogonal by Löwdin's method, and our own script averages over energy, so counts and shares are approximate.", "A shell's centre is the mean energy of the middle 80% of its filled states, over all its element's atoms, and its marks are the means around their 10% and 90% points. Its count includes its share of the bonds, so a formally empty shell has one too.", "Energies are from the Fermi level, and states are counted down to −12 eV, or −17 for Pr 5d, Bi 6s and Bi 6p. A shell may have gaps between its marks, so its centre is a mean and needn't be a level. Weight in a distant band can pull a mark far out, and the centre too.", "Densities of states are of both spins, and are converged to about 5%, except beside narrow peaks and in dips. Those at the Fermi level are averaged over about 0.1 eV, so beside a steep edge they take in its tail.", "The rest of the states lies in shells that aren't named, such as most elements' outer s, or in no orbital, as between the atoms. Most metals' empty p shells aren't projected on, so their neighbours' counts and shares take in part of that weight.", "The d shell of Pr is wide enough to take in part of the neighbours' states, so its weight in the filled states and at the Fermi level can be too high.", "These states are calculated without spin–orbit coupling, which would split Bi 6p.", "The remaining notes are on the crystal's structure and ground state.", "Pr is calculated as trivalent, with its 4f electrons held in the core, so their moment and levels are left out. Its PAW file is pslibrary's, regenerated with an added f projector that was set by agreement with VASP.", "The ground state's values with spin–orbit coupling are our DFT code's without it, plus the changes that VASP finds in r²SCAN, since our DFT code can't add it with our PAW files that hold 4f electrons in the core.", "r²SCAN+rVV10 can give a metal moments that are too large, or that the real one lacks, and can choose the wrong order."], "structure": {"cell": {"a": 9.68, "c": 6.462}, "sites": [["Pr", "6g", 0.3785, 0, 0.25], ["Mn", "2b", 0, 0, 0], ["Bi", "4d", "1/3", "2/3", 0], ["Bi", "6g", 0.7444, 0, 0.25]], "relaxed_in": "r²SCAN+rVV10", "starting_structure": "a measured one from the Crystallography Open Database"}, "values": {"filled_shells": {"Pr 5d": {"electrons_per_atom": 2.2, "centre_eV": null, "lower_mark_eV": null, "upper_mark_eV": -0.5}, "Mn 3d": {"electrons_per_atom": 5.5, "centre_eV": -3.48, "lower_mark_eV": -4.3, "upper_mark_eV": -1.6}, "Bi 6s": {"electrons_per_atom": 1.7, "centre_eV": -10.84, "lower_mark_eV": -11.7, "upper_mark_eV": -8.1}, "Bi 6p": {"electrons_per_atom": 3.5, "centre_eV": -2.4, "lower_mark_eV": -4.3, "upper_mark_eV": -0.6}}, "states_at_the_fermi_level_per_eV_per_atom": 0.37, "mean_states_per_eV_per_atom_in_ranges_from_the_fermi_level": {"−1.5 to 0 eV": 0.65, "−0.3 to 0 eV": 0.48, "0 to 0.3 eV": 0.4, "0 to 1.5 eV": 0.51}, "shares_at_the_fermi_level_percent": {"Bi 6p": 59, "Pr 5d": 28, "Mn 3d": 6, "Bi 6s": 2, "the rest": 4}, "states_at_the_fermi_level_per_eV_per_atom_of_its_element": {"Pr 5d": 0.32, "Mn 3d": 0.19, "Bi 6s": 0.014, "Bi 6p": 0.4}}, "ground_state": {"method": "r²SCAN+rVV10", "program": "our DFT code", "energy_above_hull_meV_per_atom": 69, "magnetic_order_without_4f_moments": "ferromagnetic"}, "notes_on_the_results": {"notes": ["Part of Pr 5d lies far down, among the s bands, which pull its lower mark down to −8.0 eV, and can pull its centre too, which comes out at −2.28 eV, so neither is given as a value.", "Within 1.5 eV of the Fermi level the density of states, per eV and atom and averaged over about 0.1 eV, is highest (0.96) at the upper end of that range. Within 1.5 eV of the Fermi level it is lowest (0.18) at +0.90 eV."]}, "run_times": {"this_property": ["Our DFT code, r²SCAN+rVV10 single point with density of states, 2 runs (18 atoms, 640-point k-mesh for the density of states, spin-polarised): 1.8 min (150 k-points) and 2.9 min (441 k-points) on 16 vCPUs (AMD EPYC)."]}}